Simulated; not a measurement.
{"material": "amorphous Hf₂Si₂O₅N₂", "defect": "Al in place of Si", "method": "These results are calculated by density functional theory, in the hybrid HSE06 unless a key names another functional. The film is modelled by 6 periodic cells, with no surface, which were chosen from 12 for a low energy, a wide gap and few dangling bonds. First the learned potential PET-MAD-S 1.6 quenched them from the melt at about 70 K/ps, with springs to keep hot anions from pairing. r²SCAN then aged each by keeping whichever of over 100 local disturbances lowered it, and r²SCAN+rVV10 relaxed it to zero stress. Plain r²SCAN then relaxed its atoms once more. Each site is a random Si atom of a cell. The film only relaxes about the defect, and isn't melted or annealed with it, so an impurity that was there during growth may be bonded otherwise. Our plane-wave PAW DFT code relaxed each charge at fixed volume and spin, first in r²SCAN (500 eV) from distorted starts and from the neighbouring charges' structures, and then in HSE06 (450 eV) from the best of those, at Γ. Spin–orbit coupling and zero-point motion are left out. Charged cells have Kumagai and Oba's correction, and vertical levels that of Gake et al., both in our own code, with the film's dielectric constants from perturbation theory in r²SCAN, at Γ in one to three of its cells.", "known_error": "In our tests, mostly on vacancies, H and main-group guests in oxides and nitrides, a site's thermodynamic level in HSE06 moved by 0.05 eV in VASP at the same structures (root mean square), by 0.2 in a cell four times as large, and by 0.2 with 60% more starts, which moved a mean of six sites by 0.1. Most hardly moved, and a few by 1 eV or more. Those starts moved HSE06's vertical levels by 0.4 eV, and formation energies in both HSE06 and r²SCAN by 0.2, apart from two sites in Si₃N₄. Where we compared them, HSE06's gaps of such cells lay from about 1.5 eV under measured ones (SiO₂ and AlN) to about 1 over (Nb₂O₅), so whether a level near an edge is in a real film's gap isn't settled.", "check_against_measurements": "We found no measured level of an identified defect in an amorphous nitride. In HSE06, eleven vertical levels in amorphous oxides were 0.9 eV from measured absorption, photoemission and detrapping energies (root mean square), which misses our bar of 0.6, though an absorption also has the attraction that these leave out. The error in a change was 1.2 eV, against 2.1 for predicting none. HSE06's thermodynamic levels in two silicate glasses failed against redox potentials in melts: under 80% of pairs were in order, and changes were worse than predicting none. A melt compensates each charge and these cells don't, and the errors follow the defect's charge, by about 1 eV for each unit.", "definitions": "A level is the Fermi level at which two relaxed charges are equal in energy, whatever barrier lies between them. A vertical level keeps the atoms of its first charge, and has no attraction between electron and hole. Each method's edges are its own highest filled and lowest empty levels of the same cell with nothing added. They can be tail states, and they and the film's own traps can lie on the miscoordinated atoms that a fast quench leaves. U is the level at which a charge gains an electron less that at which it loses one. It is given only at sites where every carrier is on or beside the defect, and the spin on the Al changes in both steps with no bond between anions made or broken, so its mean needn't be the difference of the mean levels. A carrier counts as spread if under about half of it lies in a sphere of 15 atoms' volume. So small a cell can't hold a shallow, hydrogen-like state. A state with no unpaired electron is spin-restricted. Each method has its own state of each charge, which is the lowest that it found, except that one with a spread carrier has to be 0.7 eV lower to count, and one with a carrier trapped elsewhere 0.5 eV. Charges that weren't tried can be lower, as the film itself can trap further carriers. A bond is any contact within 0.45 Å of the covalent radii's sum that no third atom bridges at over 80°. Formation energies have the Fermi level at the method's own valence edge, and exchange atoms with fcc Al and Si. They leave out what the glass itself gained, where undoing the defect shows a gain. If the Al held all the change, its formal valence would be the charge plus 4.", "charges_tried": ["0", "−1"], "sites": 6, "levels": [{"charges": "0/−1", "above_valence_edge_in_hse06_ev": {"mean": 0.98, "standard_deviation": 0.23, "sites": 6}, "below_conduction_edge_in_hse06_ev": {"mean": 3.41, "standard_deviation": 0.22, "sites": 6}, "above_valence_edge_by_site_in_hse06_ev": [1.27, 0.88, 1.14, 1.03, 0.92, 0.61], "above_valence_edge_where_all_carriers_are_on_or_beside_the_defect_in_hse06_ev": {"mean": 0.61, "sites": 1}, "above_valence_edge_in_r2scan_ev": {"mean": 0.45, "standard_deviation": 0.21, "sites": 6}, "notes_on_hse06": ["At 5 of the 6 sites a carrier lies mainly on the film's atoms beyond the defect's first neighbours at charge 0, in a trap that the film has anyway or that the defect made.", "At 1 of the 6 sites the spin changes on the atoms beside the Al, and hardly on the Al itself."]}], "vertical_levels": [{"from_charge": "0", "to_charge": "−1", "above_valence_edge_in_hse06_ev": {"mean": 2.15, "sites": 1}, "below_conduction_edge_in_hse06_ev": {"mean": 2.12, "sites": 1}, "above_valence_edge_by_site_in_hse06_ev": [null, null, null, null, null, 2.15], "notes_on_hse06": ["At 5 of the 6 sites there is no value, as a carrier lay away from the defect, the orbital nearest the gap wasn't the defect's, the changed state wasn't found on it, or a calculation failed. The mean leaves such sites out."]}], "states_in_hse06": [{"charge": "0", "sites_by_where_its_carriers_lie": {"some trapped elsewhere in the film": 5, "on or beside the defect": 1}, "sites_where_it_is_the_lowest_of_the_charges_tried_somewhere_in_the_gap": 6, "sites_by_unpaired_electrons": {"1": 6}, "sites_by_element_with_most_spin": {"N": 6}, "the_guests_spin_and_bonds_are_of": "the 1 of these sites with no carrier elsewhere", "spin_on_the_added_Al_where_the_state_has_unpaired_electrons": {"mean": 0.0, "sites": 1}, "bonds_of_the_added_Al": {"O": {"mean_number": 3.0, "mean_length_angstrom": 1.74}, "N": {"mean_number": 1.0, "mean_length_angstrom": 1.91}}, "formation_energy_in_r2scan_ev": {"mean": 1.25, "standard_deviation": 0.53, "sites": 6}}, {"charge": "−1", "sites_where_it_is_the_lowest_of_the_charges_tried_somewhere_in_the_gap": 6, "sites_by_unpaired_electrons": {"0": 6}, "bonds_of_the_added_Al": {"O": {"mean_number": 2.5, "mean_length_angstrom": 1.75}, "N": {"mean_number": 1.5, "mean_length_angstrom": 1.83}}, "formation_energy_in_r2scan_ev": {"mean": 1.7, "standard_deviation": 0.35, "sites": 6}}], "film": {"cells": 6, "atoms_in_a_cell": {"Hf": 20, "N": 20, "O": 50, "Si": 20}, "atoms_of_all_its_cells_by_number_of_bonds_in_r2scan": {"Hf": {"4": 2, "5": 24, "6": 61, "7": 29, "8": 3, "9": 1}, "N": {"3": 69, "4": 50, "5": 1}, "O": {"2": 114, "3": 172, "4": 14}, "Si": {"4": 116, "5": 4}}, "density_in_r2scan_rvv10_g_per_cm3": 6.23, "static_dielectric_constant_in_r2scan": 11.96, "electronic_dielectric_constant_in_r2scan": 3.82, "gap_in_hse06_ev": 4.39, "gap_in_r2scan_ev": 3.43, "cells_found_to_trap_one_hole_stably_with_nothing_added_in_hse06": "6 of 6", "level_of_that_hole_above_valence_edge_in_hse06_ev": {"mean": 0.72, "standard_deviation": 0.17, "sites": 6}, "cells_found_to_trap_one_electron_stably_with_nothing_added_in_hse06": "6 of 6", "level_of_that_electron_above_valence_edge_in_hse06_ev": {"mean": 3.81, "standard_deviation": 0.25, "sites": 6}}, "run_times": ["a batch of r²SCAN relaxations in our DFT code, 47 runs (110 atoms): 11 to 514 s each on 16 vCPUs (AMD EPYC).", "a batch of HSE06 relaxations in our DFT code, 24 runs (110 atoms): 49 to 1,216 s each on 16 vCPUs (AMD EPYC).", "a batch of HSE06 single points in our DFT code (110 atoms): 55 s on 16 vCPUs (AMD EPYC)."]}